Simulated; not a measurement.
{"formula": "Zr2Pt4Al3", "space_group": "Cmce", "property": "electric field gradients and quadrupole couplings", "method": {"name": "r²SCAN", "program": "dft", "known_error": "These runs use's own PAW data, which differ from the ground state's."}, "notes": ["The gradients are for atoms at rest. Vzz is the tensor's principal value of largest size. A coupling is the size of eQVzz/h, for the isotope's tabulated quadrupole moment Q (Stone, IAEA, INDC(NDS)-0833, 2021). A site's number counts its element's sites in the structure's order.", "Spin–orbit coupling is left out, which can move the gradients at and beside Pt. In our tests it moved some heavy elements' by next to nothing, and Bi's in Bi₂Se₃ by over half."], "caution": "Some of these results are doubtful; see the notes after them.", "values": {"sites": {"Zr": {"Vzz_1e21_V_per_m2": 3.59, "asymmetry": 0.69, "isotope": "91Zr", "quadrupole_coupling_size_MHz": 15.3, "highest_NQR_line_MHz": 4.25}, "Pt1": {"Vzz_1e21_V_per_m2": -17.0, "asymmetry": 0.47, "Vzz_axis": "at 76° to its shortest bond (to Al)"}, "Pt2": {"Vzz_1e21_V_per_m2": -13.8, "asymmetry": 0.44, "Vzz_axis": "at 58° to its shortest bond (to Al)"}, "Al1": {"Vzz_1e21_V_per_m2": 2.75, "asymmetry": 0.73, "isotope": "27Al", "quadrupole_coupling_size_MHz": 9.74, "highest_NQR_line_MHz": 2.69}, "Al2": {"Vzz_1e21_V_per_m2": 1.6, "asymmetry": 0.72, "isotope": "27Al", "quadrupole_coupling_size_MHz": 5.68, "highest_NQR_line_MHz": 1.57}}}, "structure": {"cell": {"a": 5.412, "b": 14.763, "c": 7.481}, "sites": [["Zr", "8f", 0, 0.1024, 0.4071], ["Pt", "8e", 0.25, 0.4414, 0.25], ["Pt", "8f", 0, 0.1806, 0.0263], ["Al", "4a", 0, 0, 0], ["Al", "8e", 0.25, 0.2688, 0.25]], "relaxed_in": "r²SCAN", "starting_structure": "a calculated one from the Alexandria database"}, "ground_state": {"method": "r²SCAN", "program": "dft", "energy_above_hull_meV_per_atom": 57, "magnetic_order": "none"}, "notes_on_the_results": {"notes": ["By Löwdin's projections in the DFT code, Pt1's d orbitals hold 8.97 electrons, and dxy + dx²−y² − (dxz + dyz)/2 − dz² is +0.05, with z along the axis of Vzz; Pt2's d orbitals hold 9.00 electrons, and dxy + dx²−y² − (dxz + dyz)/2 − dz² is +0.08, with z along the axis of Vzz. These counts move charge from anions to cations, so they compare only between sites with like neighbours, and to about 0.03 electron. A positive imbalance makes Vzz more positive, but uneven p orbitals, which aren't counted, often outweigh it.", "The gradient at Pt1 and Pt2 is what is left of large parts that cancel.", "At Zr, Al1 and Al2, a coarser mesh of k-points may change the gradient by up to a quarter, or by 0.04 × 10²¹ V/m² where it is small.", "We haven't compared a gradient at Pt1 and Pt2 with measurement, so the known error doesn't cover it."]}, "run_times": {"this_property": ["r²SCAN single point with electric field gradients (18 atoms, 648 k-points): 2.0 min on 4 vCPUs (Intel Xeon).", "r²SCAN single point with electric field gradients on a coarser k-mesh as a check (18 atoms, 320 k-points): 92 s on 4 vCPUs (Intel Xeon).", "r²SCAN single point (18 atoms, 320 k-points): 22 s on 16 vCPUs (AMD EPYC).", "Together these used 20 vCPU-minutes."]}}